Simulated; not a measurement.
{"formula": "Y3Mg2Ru", "space_group": "Cmmm", "property": "relaxed structure and formation energy", "method": {"name": "r²SCAN", "program": "dft", "known_error": "On alloys and other crystals with few anions or none in our tests, it missed measured formation enthalpies by 0.05 eV per atom and volumes by 1.5% on average. Its competing phases and elements may have used one too. Put on one zero, their energies agreed within 0.13 meV per atom in nine of ten, but about one magnetic run in fifty ended in another state."}, "notes": ["A learned potential took the relaxation's first steps, and DFT finished it. No distortion of lower symmetry was looked for, except any that an order of spins or orbitals brings, so the crystal may be unstable against one.", "The hull is built from a list of measured and predicted phases of these elements, in the same method. Most of those were relaxed by a learned potential and then loosely by DFT, which in a few left the potential's cell as it was.", "In our tests the cohesive energies of 22 transition metals missed by 0.4 eV per atom on average, and a compound carries its elements' errors in proportion.", "The states at the Fermi level are averaged over about 0.1 eV.", "A label such as Y1 counts that element's sites, in the structure's order.", "The formation energy is relative to hcp Y (ferromagnetic in r²SCAN, unlike the real metal; the moments lower that metal by about 40 meV per Y atom), hcp Mg and hcp Ru.", "Our list of phases has no other structure of this formula, so none was compared."], "structure": {"cell": {"a": 5.02, "b": 14.927, "c": 7.964}, "sites": [["Y", "4k", 0, 0, 0.2807], ["Y", "8n", 0, 0.3252, 0.2909], ["Mg", "2b", 0.5, 0, 0], ["Mg", "2c", 0.5, 0, 0.5], ["Mg", "4i", 0, 0.1663, 0], ["Ru", "4j", 0, 0.161, 0.5]], "relaxed_in": "r²SCAN", "before_relaxation": {"source": "a calculated one from the Alexandria database", "space_group": "Cmmm", "cell": {"a": 5.032, "b": 14.981, "c": 7.939}, "sites": [["Y", "4k", 0, 0, 0.2788], ["Y", "8n", 0, 0.3252, 0.2896], ["Mg", "2b", 0.5, 0, 0], ["Mg", "2c", 0.5, 0, 0.5], ["Mg", "4i", 0, 0.1668, 0], ["Ru", "4j", 0, 0.1603, 0.5]]}}, "values": {"formation_energy_eV_per_atom": -0.218, "energy_above_hull_meV_per_atom": 11, "cohesive_energy_eV_per_atom": 3.9, "band_gap_eV": 0.0, "states_at_fermi_level_per_eV_per_atom": 0.5, "unenhanced_sommerfeld_coefficient_mJ_per_K2_per_mol_of_atoms": 1.17, "density_g_per_cm3": 4.63, "volume_Å3_per_atom": 24.86, "magnetic_order": "none", "dimensions_of_bonding": 3, "is_polar": false, "nearest_neighbours_Å": {"Y–Ru": 2.96, "Y–Mg": 3.06}, "neighbours": {"Y1": "2 Ru at 2.97 Å, 6 Mg (2 at 3.06, 2 at 3.34 and 2 at 3.36 Å) and 5 Y (1 at 3.49 and 4 at 3.62 Å)", "Y2": "3 Ru (1 at 2.96 and 2 at 3.02 Å), 5 Mg at 3.10 to 3.49 Å and 5 Y (1 at 3.33, 2 at 3.37 and 2 at 3.62 Å)", "Mg1": "8 Y (4 at 3.36 and 4 at 3.49 Å) and 4 Mg at 3.53 Å", "Mg2": "8 Y (4 at 3.06 and 4 at 3.10 Å) and 4 Ru at 3.48 Å", "Mg3": "8 Y (2 at 3.32, 2 at 3.34 and 4 at 3.42 Å) and 4 Mg (2 at 3.53 and 2 at 3.54 Å)", "Ru": "8 Y (2 at 2.96, 2 at 2.97 and 4 at 3.02 Å) and 2 Mg at 3.48 Å"}, "shortest_distances_of_other_pairs_Å": {"Ru–Ru": 3.65}, "lowest_mixture_of_other_formulas": [{"formula": "Y5Ru2", "space_group": "C2/c", "share_of_atoms": 0.389, "formation_energy_eV_per_atom": -0.323, "structure_is_from": "the Materials Project"}, {"formula": "YMg2", "space_group": "P6_3/mmc", "share_of_atoms": 0.333, "formation_energy_eV_per_atom": -0.108, "structure_is_from": "the Materials Project"}, {"formula": "Y2Mg2Ru", "space_group": "I4/mmm", "share_of_atoms": 0.278, "formation_energy_eV_per_atom": -0.246, "structure_is_by_analogy": true}], "energy_above_that_mixture_meV_per_atom": 11}, "notes_on_the_results": {"notes": ["The relaxed crystal is itself among the listed phases, one from Alexandria.", "No lower state came from starting with parallel or opposed spins."]}, "run_times": {"relaxation_and_ground_state": ["The learned potential PET-MAD, first guess at the structure, which DFT may not use (12 atoms): 10 s on 4 vCPUs (AMD EPYC).", "r²SCAN single point, 8 runs (12 atoms): from 15 s (120 k-points, light settings) to 46 s (120 k-points, spin-polarised, light settings) on 4 vCPUs (AMD EPYC), summing to 3.5 min.", "r²SCAN single point, 4 runs: from 9 s (12 atoms, 320 k-points) to 32 s (24 atoms, 80 k-points, spin-polarised, light settings) on 16 vCPUs (AMD EPYC), summing to 78 s.", "r²SCAN relaxation (12 atoms, 144 k-points, 6 steps): 17 s on 16 vCPUs (AMD EPYC).", "r²SCAN single point with band energies (12 atoms, 144 k-points, bands at 166 k-points): 15 s on 16 vCPUs (AMD EPYC).", "Together these used 44 vCPU-minutes."]}}